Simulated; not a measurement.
{"title": "The residual resistivity of Co2Si (space group Pnma) with Co on sites of Si, 12.0 for each 100 of all its sites, which is 36% of its Si sites", "composition, at.%": {"Co": 78.6, "Si": 21.4}, "the perfect crystal": "Co2Si (space group Pnma), Pnma (62)", "series": ["The residual resistivity of Co2Si (space group Pnma) with Co on sites of Si", "The residual resistivity of Co2Si (space group Pnma) with defects, about 12 for each 100 of all the crystal's sites", "The residual resistivity of silicides with the other element on sites of Si, about 12 for each 100 of all the crystal's sites"], "method": "The Kubo–Greenwood formula, summed by our own script on the levels and velocities of plane-wave PAW DFT in VASP 6.6.1, in PBEsol, r²SCAN and LDA, all on structures that PBEsol relaxed at 400 eV on 2×2×2 k-points. Each method has one self-consistent run on each cell, on 8 other inequivalent k-points, at 400 eV, with a Gaussian smearing of 0.1 eV and the PBE PAW datasets Si and Co. The moments are collinear and began parallel, but were free to turn over, and no other magnetic order was tried. Each spin's resistivity is fitted alone, and the two are combined in parallel, as if no spin flipped. PBEsol comes first, since r²SCAN tends to overestimate metals' moments. Since weak moments are easily lost, each run's charge first settled without spin, and moments of 0.8 μB on each Co then had 20 steps of plain mixing, before Pulay's. The atoms' relaxation lacked that care, and may have had smaller moments or none. A periodic cell conducts perfectly by itself, so each one's conductivity, as a mean over directions, was summed with an added scattering rate η of 0.1 to 0.5 eV (a Lorentzian's half width), and fitted to 1/(ρ + aη) + cη. The result is the cells' mean ρ, and the extrapolation is our own. The atoms are at rest, so it leaves out phonons, as well as grain boundaries, surfaces, spin–orbit coupling and localisation beyond the cell.", "structures found by": "Three supercells of different shapes each had 128 Co and 64 Si sites. In each, 23 random Si atoms were replaced by Co. Each cell was shaken and relaxed on the learned potential PET-MAD, and PBEsol then relaxed its atoms and its cell. The disorder is frozen in, and wasn't annealed. We didn't calculate whether the crystal would hold so much, or would hold it in this form, so a real film may instead have other defects, clusters or a second phase.", "our tests": "We compared about 680 of our results with about 3 defects for each 100 sites, in PBEsol, with the dilute limit by another method and program, which they needn't match exactly. In hosts with ample carriers, about 530 defects with no spin gave a median of 0.99 times that limit, with four fifths between 0.78 and 1.22 times, and all between 0.3 and 2.5. Another 70 weak scatterers, whose limit is under 5 µΩ·cm, gave 0.8 to 2.3 times, and 34 that were run with spin 0.2 to 1.9. In semimetals and other hosts with few carriers, 46 gave 0.1 to 3.3 times. That leaves out the cases that we call unresolved and ten whose guests lay in another place, and no larger amount was compared. The functionals share these errors, so their spread is no bound on them.", "lab check": "This method narrowly passed its lab check on crystals. r²SCAN (or PBEsol, for three with moments) was off by a factor of 1.32 on average, where our limit for passing is 1.35, against the measured residual resistivities of 21 crystals with 2 to 26% of vacancies or solutes. It gave 0.6 to 1.3 times the measured value, but 3.5 times for one nitride whose perfect crystal is unstable. It put in the right order all ten pairs that differ only in amount, and whose measured values differ by over 20%. None had interstitials or exchanged atoms, and none was of NiAl, TiN, Ru, Mo, Rh or Ir.", "doubts": ["Some of these results are doubtful; see the notes after them."], "results": {"r²SCAN": {"the same for each spin alone, along the starting moments and against them, as a mean over the cells with spin, µΩ·cm": [76, 450], "the same for the perfect crystal, which should give zero, µΩ·cm": 21.9, "states at the Fermi level, per eV and atom": 0.6, "the perfect crystal's states there": 0.52, "mean and largest size of an atom's moment, μB": [1.1, 2.04], "each cell's net moment and the sum of its atoms' moments' sizes, μB": [[207.6, 211.1], [205.7, 209.2], [207.6, 211.2]]}}, "the methods' range, as % of their mean": 35, "the resistivity over the number of defects for each 100 of all the sites, µΩ·cm": {"r²SCAN": 5.4}, "the first cell": {"vectors, Å": [[-9.544, -3.695, -7.001], [-9.571, 3.701, 7.034], [0.009, 11.094, -7.017]], "atoms, Å": [["Si", -12.85, 2.77, 2.8], ["Si", -11.07, 4.66, 4.25], ["Si", -3.91, 0.92, -0.7], ["Si", -10.5, 6.45, 0.75], ["Si", -11.07, 8.34, -2.77], ["Si", -13.43, 8.31, -0.68], ["Si", -10.43, 10.14, -6.27], ["Si", -6.25, 0.94, -2.78], ["Si", -8.1, 2.77, -4.27], ["Si", -8.68, 0.94, -0.75], ["Si", -5.7, 2.79, -6.24], ["Si", -6.28, 12.03, -2.79], ["Si", -8.72, 12.01, -0.69], ["Si", -5.69, 2.76, 0.76], ["Si", -6.27, 4.62, -2.77], ["Si", -8.05, 6.49, -4.21], ["Si", -5.66, 6.46, -6.27], ["Si", -15.88, 0.9, -2.79], ["Si", -8.03, 6.49, 2.81], ["Si", -18.2, 0.93, -0.72], ["Si", -8.64, 8.36, -0.72], ["Si", -17.65, 6.48, -4.22], ["Si", -8.58, 0.94, -7.79], ["Si", -15.22, 6.52, -6.26], ["Si", -15.81, 8.33, -2.75], ["Si", -8.03, 6.51, -11.26], ["Si", -8.62, 4.62, -7.74], ["Si", -11.05, 8.32, -9.79], ["Si", -10.49, -0.91, -6.28], ["Si", -3.25, 6.43, -4.18], ["Si", -3.86, 4.64, -0.71], ["Si", -12.84, 2.76, -4.2], ["Si", -13.45, 0.92, -0.66], ["Si", -10.47, 2.79, -6.3], ["Si", -11.02, 4.66, -9.77], ["Si", -13.44, 4.61, -7.68], ["Si", -0.93, 10.19, -6.26], ["Si", -12.83, 6.46, -4.17], ["Si", -13.45, 4.63, -0.71], ["Si", -10.44, 6.48, -6.28], ["Si", -8.03, -0.96, -4.26], ["Co", -12.75, 2.78, 0.47], ["Co", -11.16, 12.05, -0.41], ["Co", -10.38, 2.8, 3.09], ["Co", -13.53, 12.04, -3.01], ["Co", -14.07, 0.89, 1.65], ["Co", -9.8, 13.85, -1.54], ["Co", -11.66, 12.08, -5.09], ["Co", -2.64, -0.92, -1.91], ["Co", -11.06, 12.02, -2.74], ["Co", -3.88, 8.33, -7.74], ["Co", -10.39, 2.79, 0.73], ["Co", -12.78, 6.47, 0.46], ["Co", -1.57, 0.93, -0.47], ["Co", -10.35, 6.46, 3.05], ["Co", -3.95, 0.92, -3.04], ["Co", -14.1, 4.69, 1.64], ["Co", -0.22, 2.81, -1.57], ["Co", -11.71, 4.58, 1.93], ["Co", -2.62, 2.76, -1.91], ["Co", -3.24, 2.79, -4.23], ["Co", -12.73, 10.18, -6.51], ["Co", -11.11, 8.3, -0.44], ["Co", -10.32, 10.15, -3.94], ["Co", -13.51, 8.32, -3.0], ["Co", -14.07, 8.34, -5.35], ["Co", -9.81, 10.2, -1.57], ["Co", -11.7, 8.3, -5.06], ["Co", -12.19, 10.19, -1.85], ["Co", -12.79, 10.18, -4.19], ["Co", -7.97, 2.78, -6.57], ["Co", -6.37, 0.94, -0.47], ["Co", -5.58, 2.78, -3.93], ["Co", -8.75, 0.91, -3.09], ["Co", -9.33, 0.93, -5.5], ["Co", -4.99, 2.77, -1.52], ["Co", -6.94, 0.89, -5.06], ["Co", -7.39, 2.79, -1.97], ["Co", -7.97, 2.74, 0.43], ["Co", -15.96, 8.3, -7.48], ["Co", -5.58, 2.78, 3.07], ["Co", -8.76, 12.02, -3.04], ["Co", -9.29, 0.91, 1.64], ["Co", -14.57, 10.19, -8.57], ["Co", -6.89, 11.98, -5.11], ["Co", -7.41, 2.77, 5.06], ["Co", -8.07, 2.76, 2.74], ["Co", -7.97, 6.46, -6.54], ["Co", -6.36, 4.59, -0.45], ["Co", -5.57, 6.45, -3.95], ["Co", -8.74, 4.62, -3.09], ["Co", -9.36, 4.62, -5.48], ["Co", -5.02, 6.51, -1.57], ["Co", -6.97, 4.63, -5.04], ["Co", -7.4, 6.42, -1.88], ["Co", -8.68, 4.6, -0.74], ["Co", -8.01, 6.48, 0.46], ["Co", -15.89, 0.93, -0.45], ["Co", -15.15, 2.76, -3.92], ["Co", -8.77, 4.63, 3.97], ["Co", -9.3, 4.62, 1.61], ["Co", -14.57, 2.81, -1.54], ["Co", -6.94, 4.67, 1.9], ["Co", -16.93, 2.74, -1.92], ["Co", -5.69, 6.47, 0.76], ["Co", -7.97, 10.19, -6.58], ["Co", -6.35, 8.35, -0.41], ["Co", -5.57, 10.18, -3.93], ["Co", -8.76, 8.3, -3.02], ["Co", -9.29, 8.34, -5.42], ["Co", -5.03, 10.11, -1.57], ["Co", -6.89, 8.33, -5.11], ["Co", -7.41, 10.19, -1.94], ["Co", -6.31, 8.32, -2.76], ["Co", -8.02, 10.16, -4.25], ["Co", -5.65, 10.16, -6.27], ["Co", -7.99, 10.18, 0.48], ["Co", -15.88, 4.65, -0.4], ["Co", -15.15, 6.5, -3.94], ["Co", -18.3, 4.63, -3.05], ["Co", -9.35, 8.3, 1.56], ["Co", -14.55, 6.46, -1.55], ["Co", -16.5, 4.6, -5.05], ["Co", -7.36, 2.81, -8.97], ["Co", -15.81, 4.63, -2.72], ["Co", -17.52, 10.17, -6.57], ["Co", -6.32, 4.62, -7.45], ["Co", -15.12, 10.17, -3.93], ["Co", -8.71, 4.64, -10.08], ["Co", -18.9, 8.37, -5.42], ["Co", -5.01, 6.48, -8.59], ["Co", -16.49, 8.37, -5.07], ["Co", -7.4, 6.48, -8.92], ["Co", -15.2, 10.15, -6.26], ["Co", -3.24, 2.77, 0.46], ["Co", -11.14, 8.32, -7.45], ["Co", -10.33, -0.95, -3.98], ["Co", -13.5, 8.33, -10.03], ["Co", -4.51, 0.94, 1.65], ["Co", -9.8, 10.22, -8.62], ["Co", -11.68, 8.34, -12.09], ["Co", -12.2, 10.11, -8.86], ["Co", -12.78, -0.9, -4.18], ["Co", -13.5, 8.33, -7.69], ["Co", -3.21, 6.46, -6.53], ["Co", -11.1, 0.94, -7.46], ["Co", -0.82, 6.49, -3.94], ["Co", -3.98, 4.63, -3.01], ["Co", -4.55, 4.59, -5.41], ["Co", -9.75, 2.76, -8.58], ["Co", -11.71, 8.37, 1.91], ["Co", -2.59, 6.5, -1.91], ["Co", -1.51, 4.61, -2.78], ["Co", -10.46, 10.19, 0.77], ["Co", -12.78, 2.78, -6.52], ["Co", -11.11, 0.91, -0.43], ["Co", -10.39, 2.76, -3.97], ["Co", -13.56, 0.94, -2.99], ["Co", -14.08, 0.88, -5.39], ["Co", -9.81, 2.74, -1.66], ["Co", -11.71, 0.95, -5.09], ["Co", -12.17, 2.76, -1.89], ["Co", -11.11, 0.89, -2.78], ["Co", -3.21, 10.19, -6.56], ["Co", -11.14, 4.63, -7.44], ["Co", -10.35, 6.48, -10.96], ["Co", -3.97, 8.3, -3.03], ["Co", -4.51, 8.33, -5.39], ["Co", -9.77, 6.44, -8.57], ["Co", -2.15, 8.27, -5.06], ["Co", -12.19, 6.51, -8.89], ["Co", -3.27, 10.18, -4.24], ["Co", -12.75, 6.46, -6.52], ["Co", -11.15, 4.63, -0.44], ["Co", -10.36, 6.49, -3.95], ["Co", -13.51, 4.61, -3.04], ["Co", -14.14, 4.66, -5.4], ["Co", -9.79, 6.46, -1.56], ["Co", -11.75, 4.63, -5.03], ["Co", -12.15, 6.5, -1.92], ["Co", -11.02, 4.62, -2.73], ["Co", -7.96, -0.92, -6.59], ["Co", -6.35, 8.3, -7.46], ["Co", -5.59, -0.91, -3.94], ["Co", -8.73, 8.32, -10.09], ["Co", -9.32, -2.77, -5.49], ["Co", -5.03, 10.17, -8.6], ["Co", -16.45, 12.02, -5.13], ["Co", -7.42, -0.93, -1.92], ["Co", -6.26, 8.32, -9.76], ["Co", -8.65, 8.32, -7.77], ["Co", -15.21, 2.78, 0.78]]}, "notes_on_the_results": {"doubts": ["In PBEsol, r²SCAN and LDA the value may be too high, since it would fall by over 15% if each spin's were taken less the perfect crystal's, which should be zero.", "Its moments began parallel, and its electrons' spins never flip. Unaligned moments or spin–orbit coupling could raise the value, perhaps severalfold, as in r²SCAN one spin conducts 6 times as well as the other. r²SCAN tends to overestimate metals' moments.", "The perfect crystal should give zero, but gives 43 µΩ·cm in PBEsol, 22 µΩ·cm in r²SCAN and 52 µΩ·cm in LDA, as the fit can take low transitions between a crystal's own bands for scattering. So the method may not resolve this value, which could be much too high.", "The perfect crystal has few or slow carriers, which so few k-points sample poorly, so with few or weak defects the value may be off severalfold.", "The methods differ by over 30%.", "Any ferromagnetism of this crystal is weak, depends on the functional, and may not be the real crystal's."]}, "run_times": ["relaxations with the learned potential PET-MAD, and not DFT, 4 runs (192 atoms): 26 to 54 s each on 4 vCPUs (Intel Xeon).", "PBEsol test for moments, in VASP, 4 runs (192 atoms): 2,122 to 4,482 s each on 32 vCPUs (AMD EPYC, Intel Xeon).", "PBEsol relaxation, in VASP, 8 runs (192 atoms): 2,010 to 18,686 s each on 32 vCPUs (AMD EPYC).", "r²SCAN single point with optical matrix elements, in VASP, 6 runs (192 atoms): 5,843 to 31,074 s each on 32 vCPUs (AMD EPYC, Intel Xeon).", "PBEsol single point with optical matrix elements, in VASP, 6 runs (192 atoms): 4,990 to 11,333 s each on 32 vCPUs (AMD EPYC, Intel Xeon).", "LDA single point with optical matrix elements, in VASP, 6 runs (192 atoms): 4,820 to 11,130 s each on 32 vCPUs (AMD EPYC, Intel Xeon)."]}